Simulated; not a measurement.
{"guest": "N", "face": "NiSi₂(111)", "about": "N on the face and between the atoms under it. That bears on whether it gathers at the face of a growing film of NiSi2, or is buried in it. The face was cut from the crystal with a = 5.44 Å, with Si outermost.", "coverage": "3 N atoms in the cell, or 5.9 on each nm². One goes under the face while the others stay on their sites.", "method": "Plane-wave PAW DFT in VASP 6.6.1, with its usual datasets at 450 eV. rev-vdW-DF2 made the structures, from the proposals of the learned potential PET-MAD. RPBE, BEEF-vdW and r²SCAN+rVV10 are single points on those, with all lengths scaled to each one's own lattice. The face is an ideal one, in a small cell with no other defect, and energies are electronic unless they say otherwise. The slab is Ni16Si32, 10.9 Å thick with its lowest 16 atoms held, in a cell of 0.51 nm² by 24.5 Å. Its k-mesh is 3×3 for structures and 5×5 for energies, which are extrapolated from a Gaussian smearing of 0.2 eV, and have a dipole correction. The slab's runs have no spin, and each state was tested for a magnet from one start in rev-vdW-DF2. Against rev-vdW-DF2's, lengths are +0.8% in RPBE, +0.3% in BEEF-vdW, -1.0% in r²SCAN+rVV10. A depth is measured from the surface that a ball of radius 4 Å traces as it rolls over the film's nuclei. An atom is on the face where that is negative, shallow down to 2.58 Å, and deep from there to 5.16 Å.", "search": "PET-MAD relaxed 64 layers on the lone atom's sites, and DFT 2 of them. The layer is the lowest whose atoms all stay apart and on the face. The atom that goes under is PET-MAD's most weakly bound, among those whose removal moves no other by over 0.9 Å, if there are any. PET-MAD relaxed 480 starts of that atom, on the face and under it, and found 130 minima that leave the other atoms on their sites. DFT relaxed the lowest few of each zone, and also started in up to three shallow holes where PET-MAD has no minimum. A zone's state is the lowest that ended there. Any structure in which whole planes of the film had slid was set aside, even if lower, since these values are for the unfaulted film. PET-MAD then tried 96 bands between near minima, and 48 pushes of the atom. A top is the highest saddle that DFT converged on the lowest route that was found between two states, and was followed down on both sides. A route may begin at any site on the face whose depth is less than −0.8 Å, since moves along the face are taken to be easier. A lower state or route may exist, and a hop this near the face needn't have the bulk's barrier. Last, as a test, each buried state with a film atom over 0.6 Å off its clean site was shaken at random, by about 0.08 Å an atom, and relaxed again. One such shake can miss an unstable state.", "known_errors": ["Our check against measurements, mostly quoted ones, had only lone atoms in pure metals, with no halogen and only two on a lattice site. It added the interstitials' zero-point energies. For the deepest H's energy against the enthalpy of solution in the bulk, in 14 cases (H), rev-vdW-DF2 was off by a mean 0.11 eV (24% of their mean size), and by 21% in the changes between them, which met our mark. The first figure is 42% in RPBE, 52% in BEEF-vdW and 23% in r²SCAN+rVV10. For the face's state against the deepest, beside the enthalpy of segregation, in 15 cases (C, S, Si and H), rev-vdW-DF2 was off by a mean 0.29 eV (23% of their mean size), and by 56% in the changes between them, which missed our mark. The first figure is 25% in RPBE, 25% in BEEF-vdW and 30% in r²SCAN+rVV10. Those on a lattice site were off by 0.70 eV (50%) and 0.75 eV (79%), against measurements that we had marked beforehand as weak.", "For the barriers against measured ones, most of which are of diffusion in the bulk and were set beside the inner hop's, in 15 cases (C, H, N and O), rev-vdW-DF2 was off by a mean 0.24 eV (18% of their mean size), and by 34% in the changes between them, which missed our mark. The first figure is 17% in RPBE, 19% in BEEF-vdW and 19% in r²SCAN+rVV10.", "In random samples, the differences between a case's states and tops moved by a mean 0.01 eV (1% of their mean size) and at most 0.10 eV, in 174 cases, with two more k-points each way in rev-vdW-DF2. Lone atoms' formation energies then moved by a mean 0.01 eV (1% of their mean size) and at most 0.14 eV, in 171 cases. The Bader charges' grid wasn't tested.", "Our DFT code, a second code with its own datasets, differed on the energies between states and tops by a mean 0.02 eV (1% of their mean size) and at most 0.14 eV, in 122 cases, and in r²SCAN+rVV10 by a mean 0.02 eV (1% of their mean size) and at most 0.15 eV, in 122 cases. It didn't repeat the formation energies.", "On lattice sites, a larger slab moved those differences in rev-vdW-DF2 by a mean 0.11 eV (13% of their mean size) and at most 0.53 eV, in 18 cases, and the formation energies by a mean 0.09 eV (5% of their mean size) and at most 0.59 eV, in 20 cases.", "Between the atoms, a larger slab moved those differences in rev-vdW-DF2 by a mean 0.08 eV (4% of their mean size) and at most 0.37 eV, in 9 cases, and the formation energies by a mean 0.05 eV (4% of their mean size) and at most 0.20 eV, in 9 cases.", "With three times the starts, on the same potential, 1 of 119 states and 1 of 15 tops were new or over 0.05 eV lower."], "states": {"on the face": {"mean_formation_energy_eV": {"from": "NH3 less 3/2 H2, in the gas", "rev-vdW-DF2": 0.96, "RPBE": 1.32, "BEEF-vdW": 1.03, "r²SCAN+rVV10": 1.09, "range": "0.36 eV, 33% of their mean size", "signs": "agree"}, "in_rev-vdW-DF2": {"depth_Å": -1.04, "height_over_the_clean_face's_outermost_atoms_Å": 1.08, "nearest_neighbours_Å": {"Si": [1.71, 1.75], "Ni": [2.09]}, "nearest_other_guest_Å": 2.94, "bader_charge_e": -1.88, "largest_move_of_a_film_atom_Å": 1.24, "strain_energy_of_the_film_without_its_guests_on_the_structures_mesh_eV": 2.49, "wavenumbers_cm-1": "352 464 780", "it_and_its_neighbours_Å": "N 0.00 0.00 1.08; Si 0.16 1.70 0.96; Si 1.11 -1.07 0.26; Ni -0.62 -0.04 -0.91; N -1.09 2.86 0.83; N 1.70 2.39 1.18"}}, "shallow": {"energy_over_that_on_the_face_eV": {"rev-vdW-DF2": -0.01, "RPBE": 0.17, "BEEF-vdW": 0.14, "r²SCAN+rVV10": 0.27, "range": "0.28 eV, 190% of their mean size", "signs": "too near zero to tell"}, "in_rev-vdW-DF2": {"depth_Å": 1.81, "height_over_the_clean_face's_outermost_atoms_Å": -2.22, "nearest_neighbours_Å": {"Si": [1.78, 1.79, 1.87], "Ni": [2.02]}, "nearest_other_guest_Å": 2.87, "bader_charge_e": -2.08, "largest_move_of_a_film_atom_Å": 0.92, "strain_energy_of_the_film_without_its_guests_on_the_structures_mesh_eV": 3.42, "wavenumbers_cm-1": "388 625 688", "it_and_its_neighbours_Å": "N 0.00 0.00 -2.22; Si -1.67 -0.45 -2.66; Si 0.18 0.66 -0.57; Si 1.77 -0.33 -2.70; Ni 0.36 1.01 -3.94; N -0.47 -0.47 0.57; N 2.21 -1.30 1.27"}}, "deep": {"energy_over_that_on_the_face_eV": {"rev-vdW-DF2": 1.22, "RPBE": 1.34, "BEEF-vdW": 1.39, "r²SCAN+rVV10": 1.67, "range": "0.45 eV, 32% of their mean size", "signs": "agree"}, "in_rev-vdW-DF2": {"depth_Å": 3.07, "height_over_the_clean_face's_outermost_atoms_Å": -3.38, "nearest_neighbours_Å": {"Si": [1.76, 1.78, 1.85], "Ni": [1.97]}, "nearest_other_guest_Å": 4.97, "bader_charge_e": -2.08, "largest_move_of_a_film_atom_Å": 1.12, "strain_energy_of_the_film_without_its_guests_on_the_structures_mesh_eV": 4.05, "wavenumbers_cm-1": "409 610 732", "it_and_its_neighbours_Å": "N 0.00 0.00 -3.38; Si -0.74 1.47 -2.77; Si 1.24 0.42 -4.59; Si 0.81 -1.58 -2.86; Ni -1.24 -1.44 -3.89; N -1.60 -2.07 0.85; N 1.13 -2.79 1.20"}}}, "barriers": {"rates": "By transition-state theory for one atom, at kT/h over the highest in free energy of the top and the two states, with no tunnelling or count of equivalent paths. Only that atom vibrates, harmonically and as in rev-vdW-DF2, with modes under 50 cm⁻¹ raised to that. At a top it has the two modes across its own motion.", "°C": [200, 300, 400], "from the face to the shallow state": {"route": "PET-MAD's route has 8 saddles, of which DFT tried the highest 4. DFT tried the tops of 3 routes.", "inward": {"barrier_eV": {"rev-vdW-DF2": 1.41, "RPBE": 1.41, "BEEF-vdW": 1.35, "r²SCAN+rVV10": 1.55, "range": "0.20 eV, 14% of their mean size"}, "rev-vdW-DF2_zero_point_change_to_the_top_eV": -0.03, "rev-vdW-DF2_prefactor_at_300_°C_per_s": "7.7e+12", "log10_rate_constant_per_s": {"rev-vdW-DF2": [-1.8, 0.8, 2.6], "RPBE": [-1.9, 0.7, 2.6], "BEEF-vdW": [-1.2, 1.3, 3.0], "r²SCAN+rVV10": [-3.3, -0.5, 1.5], "range": [2.1, 1.8, 1.5]}}, "outward": {"barrier_eV": {"rev-vdW-DF2": 1.42, "RPBE": 1.24, "BEEF-vdW": 1.21, "r²SCAN+rVV10": 1.28, "range": "0.21 eV, 16% of their mean size"}, "rev-vdW-DF2_zero_point_change_to_the_top_eV": -0.04, "rev-vdW-DF2_prefactor_at_300_°C_per_s": "9.0e+12", "log10_rate_constant_per_s": {"rev-vdW-DF2": [-1.8, 0.8, 2.6], "RPBE": [0.1, 2.4, 4.0], "BEEF-vdW": [0.4, 2.6, 4.2], "r²SCAN+rVV10": [-0.4, 2.0, 3.7], "range": [2.2, 1.8, 1.6]}}, "top_in_rev-vdW-DF2": {"depth_Å": -0.06, "height_over_the_clean_face's_outermost_atoms_Å": -0.26, "nearest_neighbours_Å": {"Si": [1.78, 1.79, 2.19], "Ni": [1.93]}, "nearest_other_guest_Å": 2.96, "bader_charge_e": -1.91, "largest_move_of_a_film_atom_Å": 2.86, "strain_energy_of_the_film_without_its_guests_on_the_structures_mesh_eV": 4.32, "wavenumbers_cm-1": "449 636", "it_and_its_neighbours_Å": "N 0.00 0.00 -0.26; Si -1.28 0.54 -1.38; Si 0.74 1.57 0.19; Ni 1.32 -1.36 -0.64; Si -1.04 -1.88 0.15; N 2.76 -0.73 0.54; N -2.38 -1.55 1.15"}, "minima_on_its_two_sides_in_rev-vdW-DF2": {"outer": {"is": "with one of the film's atoms moved by over 1.5 Å", "depth_Å": 0.19, "eV_against_the_top_on_the_structures_mesh": -1.17}, "inner": {"is": "with one of the film's atoms moved by over 1.5 Å", "depth_Å": 0.67, "eV_against_the_top_on_the_structures_mesh": -0.6}}}, "from the shallow state to the deep state": {"route": "PET-MAD's route has 8 saddles, of which DFT tried the highest 4. DFT tried the tops of 3 routes.", "inward": {"barrier_eV": {"rev-vdW-DF2": 1.73, "RPBE": 1.57, "BEEF-vdW": 1.63, "r²SCAN+rVV10": 1.86, "range": "0.29 eV, 17% of their mean size"}, "rev-vdW-DF2_zero_point_change_to_the_top_eV": -0.03, "rev-vdW-DF2_prefactor_at_300_°C_per_s": "9.1e+12", "log10_rate_constant_per_s": {"rev-vdW-DF2": [-5.2, -2.0, 0.3], "RPBE": [-3.4, -0.5, 1.5], "BEEF-vdW": [-4.1, -1.1, 1.0], "r²SCAN+rVV10": [-6.6, -3.1, -0.7], "range": [3.2, 2.6, 2.2]}}, "outward": {"no_single_barrier_or_rate": "On PET-MAD the route passes a minimum 1.0 eV under this state, at a depth of 1.1 Å, from which it has to climb 1.7 eV. If it is that deep, it would hold the atom, and the top's height wouldn't give the time that this way takes.", "top_over_this_state_eV": {"rev-vdW-DF2": 0.5, "RPBE": 0.39, "BEEF-vdW": 0.39, "r²SCAN+rVV10": 0.46, "range": "0.11 eV, 25% of their mean size"}}, "top_in_rev-vdW-DF2": {"depth_Å": 1.39, "height_over_the_clean_face's_outermost_atoms_Å": -1.98, "nearest_neighbours_Å": {"Si": [1.71, 1.78], "Ni": [2.03, 2.14]}, "nearest_other_guest_Å": 4.39, "bader_charge_e": -1.82, "largest_move_of_a_film_atom_Å": 1.77, "strain_energy_of_the_film_without_its_guests_on_the_structures_mesh_eV": 3.98, "wavenumbers_cm-1": "384 790", "it_and_its_neighbours_Å": "N 0.00 0.00 -1.98; Si -0.24 1.31 -3.06; Si 1.19 -0.12 -0.65; Ni -1.02 0.67 -0.35; Ni -0.32 -1.12 -3.77; N -1.33 -2.80 1.13; N 1.47 -3.34 1.23"}, "minima_on_its_two_sides_in_rev-vdW-DF2": {"outer": {"is": "shallow", "depth_Å": 1.1, "eV_against_the_top_on_the_structures_mesh": -1.41}, "inner": {"is": "shallow", "depth_Å": 1.47, "eV_against_the_top_on_the_structures_mesh": -0.1}}}}, "doubts": ["Some of these results are doubtful; see the notes after them."], "notes_on_the_results": {"doubts": ["The layer has rebuilt the face, with one of the film's atoms 1.2 Å off its clean site. The film's sites are counted from that form, and other such forms may be lower.", "The deep state has a whole plane of the film shifted sideways by 0.3 Å, so its energy may depend on the slab's size.", "The top before the shallow state has a whole plane of the film shifted sideways by 0.4 Å, so its energy may depend on the slab's size.", "The top before the deep state has a whole plane of the film shifted sideways by 0.5 Å, so its energy may depend on the slab's size."]}, "run_times": ["rev-vdW-DF2 single points on a crystal at several volumes in VASP (3 atoms): 471 s on 16 vCPUs (AMD EPYC).", "RPBE single points on a crystal at several volumes in VASP (3 atoms): 51 s on 16 vCPUs (AMD EPYC).", "BEEF-vdW single points on a crystal at several volumes in VASP (3 atoms): 430 s on 16 vCPUs (AMD EPYC).", "r²SCAN+rVV10 single points on a crystal at several volumes in VASP (3 atoms): 172 s on 16 vCPUs (AMD EPYC).", "a search with the learned potential PET-MAD, 9 runs (48 to 51 atoms): 24 to 5,769 s each on 16 vCPUs (AMD EPYC, Intel Xeon).", "rev-vdW-DF2 relaxation of a slab in VASP, with the learned potential PET-MAD choosing the steps, 22 runs (48 to 51 atoms): 198 to 1,194 s each on 16 vCPUs (AMD EPYC, Intel Xeon).", "rev-vdW-DF2 single point on a slab in VASP, with Bader's charges by critic2, 8 runs (48 to 51 atoms): 316 to 680 s each on 16 vCPUs (AMD EPYC, Intel Xeon).", "RPBE, BEEF-vdW and r²SCAN+rVV10 single points on a slab in VASP, 6 runs (48 to 51 atoms): 1,618 to 2,393 s each on 16 vCPUs (AMD EPYC, Intel Xeon).", "rev-vdW-DF2 test for spin in VASP (48 atoms): 600 s on 16 vCPUs (AMD EPYC).", "rev-vdW-DF2 test for spin, force constants of a guest, and single point without it in VASP, 5 runs (51 atoms): 1,011 to 1,431 s each on 16 vCPUs (AMD EPYC, Intel Xeon).", "rev-vdW-DF2 search for a saddle in VASP, with the learned potential PET-MAD choosing the steps, 12 runs (51 atoms): 505 to 1,345 s each on 16 vCPUs (AMD EPYC, Intel Xeon).", "rev-vdW-DF2 band between two minima in VASP, with the learned potential PET-MAD choosing the steps, 3 runs (51 atoms): 2,383 to 7,312 s each on 32 vCPUs (AMD EPYC, Intel Xeon).", "rev-vdW-DF2 relaxations from a saddle's two sides in VASP, with the learned potential PET-MAD choosing the steps, 2 runs (51 atoms): 1,184 to 2,446 s each on 16 vCPUs (AMD EPYC, Intel Xeon).", "rev-vdW-DF2 relaxation of a molecule, and its single points in four functionals, in VASP, 2 runs (2 to 4 atoms): 132 to 197 s each on 16 vCPUs (AMD EPYC, Intel Xeon)."]}